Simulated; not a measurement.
{"formula": "C12H16CaCl2N4O4", "space_group": "C2/c", "property": "orbital make-up of the electronic states", "method": {"name": "r²SCAN+rVV10, with Löwdin's projections of the states", "program": "our DFT code", "known_error": "In our tests on 61 crystals, our DFT code and VASP agreed within 0.05 eV on a centre and 1 point on a share nine times in ten, but another choice of orbitals often changes a share by 10 to 60% of itself, and typically moves a centre by 0.1 eV, or by 0.3 for an early metal's d and 0.7 for a metal's p."}, "notes": ["Our DFT code projects the states on free atoms' orbitals, made orthogonal by Löwdin's method, and our own script averages over energy, so counts and shares are approximate.", "A shell's centre is the mean energy of the middle 80% of its filled states, over all its element's atoms, and its marks are the means around their 10% and 90% points. Its count includes its share of the bonds, so a formally empty shell has one too.", "What a shell has below the lowest energy that is counted, as in the 2s bands of N, O and F, is left out, so its count can be short.", "Energies are from the valence-band top, and states are counted down to −12 eV. A shell may have gaps between its marks, so its centre is a mean and needn't be a level. Weight in a distant band can pull a mark far out, and the centre too.", "The shares of the highest filled and the lowest empty state are means over any states that are degenerate with them. Those within 0.3 eV can differ, since a flatter band nearby can outweigh that state.", "The rest of the states lies in shells that aren't named, such as most elements' outer s, or in no orbital, as between the atoms. Most metals' empty p shells aren't projected on, so their neighbours' counts and shares take in part of that weight.", "The empty d shell of Ca is projected on for the shares, and not for the counts.", "The d shell of Ca is wide enough to take in part of the neighbours' states, so its weight in the filled states can be too high.", "The remaining notes are on the crystal's structure and ground state.", "In a crystal of molecules, the gap in r²SCAN+rVV10 was typically 35 to 45% narrower than by G₀W₀ in our tests."], "values": {"filled_shells": {"C 2p": {"electrons_per_atom": 2.7, "centre_eV": -4.42, "lower_mark_eV": -9.3, "upper_mark_eV": -0.5}, "O 2p": {"electrons_per_atom": 4.9, "centre_eV": -3.05, "lower_mark_eV": -6.9, "upper_mark_eV": -0.3}, "N 2p": {"electrons_per_atom": 3.9, "centre_eV": -3.93, "lower_mark_eV": -9.2, "upper_mark_eV": -0.2}, "H 1s": {"electrons_per_atom": 0.6, "centre_eV": -5.72, "lower_mark_eV": -9.3, "upper_mark_eV": -2.5}, "Cl 3p": {"electrons_per_atom": 5.7, "centre_eV": -0.68, "lower_mark_eV": -1.2, "upper_mark_eV": -0.3}}, "shares_within_0.3_eV_of_the_valence_band_top_percent": {"C 2p": 35, "N 2p": 27, "O 2p": 20, "Cl 3p": 10, "H 1s": 2, "the rest": 5}, "shares_within_0.3_eV_of_the_conduction_band_bottom_percent": {"C 2p": 72, "N 2p": 16, "O 2p": 7, "Ca 3d": 1, "the rest": 4}, "shares_of_the_highest_filled_state_percent": {"N 2p": 35, "O 2p": 27, "C 2p": 17, "Cl 3p": 9, "H 1s": 4, "the rest": 8}, "shares_of_the_lowest_empty_state_percent": {"C 2p": 71, "N 2p": 15, "O 2p": 8, "Ca 3d": 2, "the rest": 4}}, "structure": {"cell": {"a": 21.438, "b": 6.715, "c": 12.701, "beta": 118.21}, "sites": [["Ca", "4e", 0, 0.0509, 0.25], ["C", "8f", 0.1425, 0.4299, 0.9427], ["C", "8f", 0.1567, 0.3954, 0.0598], ["C", "8f", 0.1707, 0.0638, 0.4919], ["C", "8f", 0.1974, 0.4865, 0.9206], ["C", "8f", 0.2265, 0.0272, 0.8685], ["C", "8f", 0.2351, 0.0082, 0.4827], ["O", "8f", 0.0259, 0.2965, 0.144], ["O", "8f", 0.1121, 0.0648, 0.4001], ["N", "8f", 0.1773, 0.1113, 0.5978], ["N", "8f", 0.2212, 0.4167, 0.1535], ["H", "8f", 0.0049, 0.2709, 0.0581], ["H", "8f", 0.0303, 0.4413, 0.151], ["H", "8f", 0.0895, 0.4083, 0.8704], ["H", "8f", 0.1151, 0.3474, 0.0796], ["H", "8f", 0.1327, 0.1503, 0.6022], ["H", "8f", 0.1743, 0.0098, 0.7926], ["H", "8f", 0.1873, 0.4893, 0.3293], ["H", "8f", 0.2242, 0.1102, 0.6757], ["Cl", "8f", 0.0383, 0.2367, 0.6342]], "relaxed_in": "r²SCAN+rVV10", "starting_structure": "a measured one from the Crystallography Open Database"}, "ground_state": {"method": "r²SCAN+rVV10", "program": "our DFT code", "energy_above_hull_meV_per_atom": 157, "magnetic_order": "none"}, "run_times": {"this_property": ["Our DFT code, r²SCAN+rVV10 single point with density of states, 2 runs (78 atoms, 4×4×4 k-mesh, 9×9×9 k-mesh for the density of states): 6.9 to 23 min each on 16 vCPUs (Intel Xeon).", "Of these, the runs added for the analysis of the shells (methods run: r²SCAN+rVV10) used 6.2 vCPU-hours.", "Of these, the runs added for the analysis of the band edges (methods run: r²SCAN+rVV10) used 1.8 vCPU-hours.", "A calculation may also rest on runs that weren't added for it."]}}